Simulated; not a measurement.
{"formula": "CaPdZnGe2", "space_group": "I-4m2", "property": "relaxed structure and formation energy", "method": {"name": "r²SCAN", "program": "dft", "known_error": "On alloys and other crystals with few anions or none in our tests, it missed measured formation enthalpies by 0.05 eV per atom and volumes by 1.5% on average. Its competing phases and elements may have used one too. Put on one zero, their energies agreed within 0.13 meV per atom in nine of ten, but about one magnetic run in fifty ended in another state."}, "notes": ["A learned potential took the relaxation's first steps, and DFT finished it. No distortion of lower symmetry was looked for, except any that an order of spins or orbitals brings, so the crystal may be unstable against one.", "The hull is built from a list of measured and predicted phases of these elements, in the same method. Most of those were relaxed by a learned potential and then loosely by DFT, which in a few left the potential's cell as it was.", "In our tests the cohesive energies of 22 transition metals missed by 0.4 eV per atom on average, and a compound carries its elements' errors in proportion.", "The states at the Fermi level are averaged over about 0.1 eV.", "Our list of phases has no other structure of this formula, so none was compared."], "structure": {"cell": {"a": 4.174, "c": 10.668}, "sites": [["Ca", "2a", 0, 0, 0], ["Pd", "2c", 0, 0.5, 0.25], ["Zn", "2d", 0, 0.5, 0.75], ["Ge", "4e", 0, 0, 0.3848]], "relaxed_in": "r²SCAN", "before_relaxation": {"source": "a calculated one from the Alexandria database", "space_group": "I-4m2", "cell": {"a": 4.212, "c": 10.768}, "sites": [["Ca", "2a", 0, 0, 0], ["Pd", "2c", 0, 0.5, 0.25], ["Zn", "2d", 0, 0.5, 0.75], ["Ge", "4e", 0, 0, 0.3848]]}}, "values": {"formation_energy_eV_per_atom": -0.585, "energy_above_hull_meV_per_atom": 0, "cohesive_energy_eV_per_atom": 3.67, "band_gap_eV": 0.0, "states_at_fermi_level_per_eV_per_atom": 0.29, "unenhanced_sommerfeld_coefficient_mJ_per_K2_per_mol_of_atoms": 0.67, "density_g_per_cm3": 6.38, "volume_Å3_per_atom": 18.59, "magnetic_order": "none", "dimensions_of_bonding": 3, "is_polar": false, "nearest_neighbours_Å": {"Ge–Ge": 2.46, "Pd–Ge": 2.53, "Zn–Ge": 2.53, "Ca–Ge": 3.2}, "neighbours": {"Ca": "8 Ge at 3.20 Å, 4 Pd at 3.39 Å and 4 Zn at 3.39 Å", "Pd": "4 Ge at 2.53 Å, 4 Zn at 2.95 Å and 4 Ca at 3.39 Å", "Zn": "4 Ge at 2.53 Å, 4 Pd at 2.95 Å and 4 Ca at 3.39 Å", "Ge": "1 Ge at 2.46 Å, 2 Pd at 2.53 Å, 2 Zn at 2.53 Å and 4 Ca at 3.20 Å"}, "lowest_mixture_of_other_formulas": [{"formula": "Ca2PdGe3", "space_group": "P6/mmm", "share_of_atoms": 0.6, "formation_energy_eV_per_atom": -0.746}, {"formula": "PdZn3", "space_group": "I4/mmm", "share_of_atoms": 0.2, "formation_energy_eV_per_atom": -0.376, "structure_is_from": "the Materials Project"}, {"formula": "PdZn", "space_group": "P4/mmm", "share_of_atoms": 0.1, "formation_energy_eV_per_atom": -0.596, "structure_is_from": "the Materials Project"}, {"formula": "Ge", "share_of_atoms": 0.1}], "energy_above_that_mixture_meV_per_atom": -2}, "notes_on_the_results": {"notes": ["The formation energy is relative to fcc Ca, fcc Pd (ferromagnetic in r²SCAN, unlike the real metal; the moments lower it by about 10 meV per atom), hcp Zn and diamond Ge.", "The relaxed crystal is itself among the listed phases, one from Alexandria.", "No lower state came from starting with parallel or opposed spins."]}, "run_times": {"relaxation_and_ground_state": ["The learned potential PET-MAD, first guess at the structure, which DFT may not use (5 atoms): 13 s on 4 vCPUs (Intel Xeon).", "r²SCAN single point, 10 runs: from 8 s (5 atoms, 400 k-points, light settings) to 23 s (10 atoms, 200 k-points, spin-polarised, light settings) on 4 vCPUs (AMD EPYC), summing to 2.3 min.", "r²SCAN single point (10 atoms, 288 k-points, spin-polarised, light settings): 13 s on 16 vCPUs (AMD EPYC).", "r²SCAN relaxation (5 atoms, 400 k-points, 5 steps): 20 s on 4 vCPUs (AMD EPYC).", "r²SCAN single point with band energies (5 atoms, 512 k-points, bands at 210 k-points): 20 s on 4 vCPUs (AMD EPYC).", "Together these used 16 vCPU-minutes."]}}